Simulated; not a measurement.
{"molecule": "CS", "what": "The cross section and rate for the ionisation of carbon monosulfide by electrons, with its polarisability, in the gas", "formula": "CS", "about": "Each species is calculated as one molecule in vacuum, in its lowest form found. Molecules are chosen to fill series, and some have never been made.", "series": ["The ions of MS, in the gas", "The ions of C(S)Hₙ, in the gas"], "method": {"structure": "The lowest form found of the neutral, a singlet, from starts that the learned potential OrbMol-v2 proposed. It was relaxed in ωB97X-D3(BJ), in PySCF.", "cross_section": "The binary-encounter-Bethe (BEB) model of Kim and Rudd (Phys. Rev. A 50, 3954), a formula with no fitted constant, on the binding and kinetic energies of Hartree–Fock orbitals from PySCF 2.15.1. Those are in def2-TZVP. The level with the largest share (97%) of the orbital that ωB97X-D3(BJ)'s ion lacks is moved to ωB97M-V's vertical ionisation energy, as is any that lies above that, and the others keep Hartree–Fock's energies, which are often too deep. The rates depend strongly on those levels, so they're rougher than the peak. It's the total over all the ions that a collision gives, but leaves out excitation followed by autoionisation. Orbitals of like energies are listed together. Atoms beyond Ne have that basis uncontracted, and SBKJC core potentials, after Huo and Kim (Chem. Phys. Lett. 319, 576). Ionisation from those cores is left out.", "on_G₀W₀'s_levels": "The same sum, on ωB97X-D3(BJ)'s orbitals in that basis, with their binding energies from PySCF's G₀W₀ (density-fitted, by analytic continuation), and with no level moved. Each estimates a band of the photoelectron spectrum, without spin–orbit coupling, though beyond about 20 eV a real band often breaks up into satellites. Levels that DFT puts deeper than 40 eV only keep DFT's energies, and are marked so. A level's make-up is Löwdin's, in the free atoms' orbitals.", "dipole_and_polarisability": "ωB97M-V without its VV10 term, in PySCF, with all electrons in x2c-TZVPPall and diffuse functions. The polarisability is the electronic part alone, from the dipole in small static fields."}, "checks_against_measurements": ["On 13 measured peak cross sections of main-group molecules (etchants, CO2 and halides of Si, Ga, Ge and Sn), BEB on Hartree–Fock's levels is off by a mean of 1.54 Å² (20.6%), and it misses the limits that were set beforehand (20% in values, 50% in their differences, and 85% of those with the right sign). Its mean signed error is -9.8%, and its largest is 3.71 Å². Its differences between related molecules are 38% off, and 10 of the 11 that are clearly not zero have the right sign. On those 13, BEB on G₀W₀'s levels is off by 22.7%, and misses the limits too. On 7 more (alcohols, oxides of nitrogen and C2H2), which are too few to judge, the two are off by 12.5% and 20.6%, or 16.1% and 19.5% with a rough value for SiMe4.", "The rates, and the cross sections away from the peak, aren't checked.", "On 240 measured photoelectron bands up to 20 eV, of 50 small closed-shell molecules with no metal (matched in order), G₀W₀ is off by a mean of 0.24 eV (1.6%) and at most 1.0 eV, which passes the limit of 3% that was set beforehand. On 58 measured first bands of closed shells, many with heavy atoms, G₀W₀ is off by a mean of 0.15 eV (1.3%) and at most 0.5 eV, which passes the limit of 3% that was set beforehand. Radicals' aren't checked.", "On 16 measured polarisabilities (of hydrides, halides, three metallocenes and OsO4), ωB97M-V is off by a mean of 0.31 Å³ (3.6%), which passes the limit of 6% that was set beforehand, as do its trends. It had no case like this one, so this counts as unchecked."], "doubts": ["Some of these results are doubtful; see the notes after them."], "vertical_ionisation_energy_eV": {"ωB97M-V": 11.52, "PBE0-D3(BJ)": 11.33, "r²SCAN-D4": 11.19, "B2GP-PLYP-D3(BJ)": 11.52, "CCSD(T)": 11.34}, "Hartree–Fock_orbitals_[binding_eV,kinetic_eV,electrons]": [[12.7, 20.2, 4], [12.8, 33.4, 2, "moved to the ionisation energy"], [18.8, 28.8, 2], [30.1, 24.6, 2], [308.9, 436.6, 2]], "BEB_cross_section_Å²": {"12 eV": 0.0429, "15 eV": 0.768, "20 eV": 2.02, "30 eV": 3.66, "50 eV": 4.89, "70 eV": 5.06, "100 eV": 4.83, "200 eV": 3.7, "500 eV": 2.11, "1000 eV": 1.27}, "its_peak": {"eV": 68, "Å²": 5.07}, "BEB_rate_coefficient_for_Maxwellian_electrons_m³_per_s": {"kT = 2 eV": {"value": 9.3e-17, "with_the_methods'_highest_and_lowest_ionisation_energies": [9.3e-17, 1e-16]}, "kT = 3 eV": {"value": 9.4e-16, "with_the_methods'_highest_and_lowest_ionisation_energies": [9.4e-16, 1e-15]}, "kT = 5 eV": {"value": 6.8e-15, "with_the_methods'_highest_and_lowest_ionisation_energies": [6.8e-15, 7.1e-15]}, "kT = 10 eV": {"value": 3.6e-14, "with_the_methods'_highest_and_lowest_ionisation_energies": [3.6e-14, 3.7e-14]}}, "on_G₀W₀'s_levels": {"G₀W₀_levels_[binding_eV,kinetic_eV,electrons,make-up]": [[11.7, 34.1, 2, "50% C 2p, 29% C 2s"], [12.9, 21.3, 4, "67% S 3p, 31% C 2p"], [17.7, 29.7, 2, "41% S 3p, 31% S 3s"], [25.9, 24.1, 2, "50% S 3s, 29% C 2s"], [282.3, 435.7, 2, "100% C 1s", "DFT's"]], "BEB_cross_section_Å²": {"12 eV": 0.0268, "15 eV": 0.652, "20 eV": 1.89, "30 eV": 3.58, "50 eV": 4.86, "70 eV": 5.07, "100 eV": 4.84, "200 eV": 3.73, "500 eV": 2.14, "1000 eV": 1.28}, "its_peak": {"eV": 69, "Å²": 5.07}, "BEB_rate_coefficient_for_Maxwellian_electrons_m³_per_s": {"kT = 2 eV": 7.9e-17, "kT = 3 eV": 8.4e-16, "kT = 5 eV": 6.3e-15, "kT = 10 eV": 3.5e-14}, "agreement": "Its first level, at 11.68 eV, is 1% above ωB97M-V's vertical ionisation energy. Its peak is within 1% of that on Hartree–Fock's levels, and its rate at kT = 3 eV is 11% below theirs."}, "in_ωB97M-V": {"dipole_moment_D": 2.02, "mean_polarisability_Å³": 4.26}, "atoms_in_ωB97X-D3(BJ)_Å": "C 0.000 0.000 0.000; S -1.287 0.310 0.753", "notes_on_the_results": {"doubts": ["In the reference determinant of B2GP-PLYP-D3(BJ), CS⁺ at the neutral's structure is a mixture of spins (⟨S²⟩ is 1.07, against 0.75 for a pure doublet), which makes B2GP-PLYP-D3(BJ) less sure."]}, "run_times": ["ωB97X-D3(BJ) relaxations of a neutral species, with its vibrations, and its single points in four functionals and with spin–orbit coupling, and its ions at that structure, its Hartree–Fock orbitals and its dipole in small fields, in PySCF (2 atoms): 38 s on 4 vCPUs (AMD EPYC).", "ωB97X-D3(BJ) single points of a neutral and its cation, with the neutral's Hartree–Fock orbitals and G0W0 levels, in PySCF (2 atoms): 8 s on 4 vCPUs (AMD EPYC)."]}